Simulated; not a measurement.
{"series": "Ce on Zn in ZnO", "what_changes": "the dopant's concentration, and with it the shape of its ordered array", "about": "These values are gathered from the members' own records, and the series may have further members that aren't given here. A pair of members is compared in the methods that have both. The methods disagree on it if two put it in opposite orders, each by more than any stated margin, and it's otherwise too close to tell if one is within that margin. Signs are counted likewise. A percentage is null where the mean size is within the margin. Agreement between methods doesn't show that they're right.", "quantities": [{"quantity": "free electrons for each dopant, with holes negative", "methods_and_checks": ["Plane-wave PAW calculations in VASP 6.6.1 (our patched build) of ordered supercells with the undoped lattice, on r²SCAN's structures (with rVV10 in a layered host), with no spin–orbit coupling. Our own script unfolds their bands onto the host's."], "members": [{"member": "1.39% of the Zn sites (5.9×10²⁰ cm⁻³)", "note": "It lowers its site's symmetry to the point group m. In r²SCAN, TASK and LAK it has a moment.", "r²SCAN": 1.0, "TASK": 1.0, "LAK": 1.0}, {"member": "2.08% of the Zn sites (8.8×10²⁰ cm⁻³)", "note": "It lowers its site's symmetry to the point group m. Another site or form lies close, and the other methods might prefer it. The run for its stress leaves a force of 0.16 eV/Å, so its structure is uncertain. That run and the bands' may have filled the dopant's orbitals otherwise than the relaxation, so its strain and levels are uncertain too. In r²SCAN, TASK and LAK it has a moment.", "r²SCAN": 1.0, "TASK": 1.0, "LAK": 1.0}, {"member": "2.78% of the Zn sites (1.2×10²¹ cm⁻³)", "note": "It lowers its site's symmetry to the point group m. Another site or form lies close, and the other methods might prefer it. In HSE06, r²SCAN, TASK and LAK it has a moment.", "HSE06": 1.0, "r²SCAN": 1.0, "TASK": 1.0, "LAK": 1.0}, {"member": "6.25% of the Zn sites (2.6×10²¹ cm⁻³)", "note": "It lowers its site's symmetry to the point group m. Another site or form lies close, and the other methods might prefer it. In HSE06, r²SCAN, TASK and LAK it has a moment. In HSE06, r²SCAN, TASK and LAK its effect on the Fermi level is uncertain. In r²SCAN, TASK and LAK it mixes so much with the band that its mass is rough.", "HSE06": 1.0, "r²SCAN": 1.0, "TASK": 1.0, "LAK": 1.0}], "agreement": {"margin": 0.15, "all methods": {"on_each_member's_sign": {"agree": 4, "disagree": 0}, "on_each_pair's_order": {"agree": 0, "disagree": 0, "too_close_to_tell": 6}}, "TASK against r²SCAN": {"on_each_member's_sign": {"agree": 4, "disagree": 0}, "on_each_pair's_order": {"agree": 0, "disagree": 0, "too_close_to_tell": 6}, "mean_difference": 0.0, "mean_absolute_difference_as_percent_of_the_mean_size": 0.0, "mean_absolute_difference_in_changes_between_members_as_percent_of_their_mean_size": null}, "LAK against r²SCAN": {"on_each_member's_sign": {"agree": 4, "disagree": 0}, "on_each_pair's_order": {"agree": 0, "disagree": 0, "too_close_to_tell": 6}, "mean_difference": 0.0, "mean_absolute_difference_as_percent_of_the_mean_size": 0.0, "mean_absolute_difference_in_changes_between_members_as_percent_of_their_mean_size": null}, "HSE06 against r²SCAN": {"on_each_member's_sign": {"agree": 2, "disagree": 0}, "on_each_pair's_order": {"agree": 0, "disagree": 0, "too_close_to_tell": 1}, "mean_difference": 0.0, "mean_absolute_difference_as_percent_of_the_mean_size": 0.0, "mean_absolute_difference_in_changes_between_members_as_percent_of_their_mean_size": null}}}, {"quantity": "the change in the gap between the host's band edges, at the undoped lattice, in eV", "methods_and_checks": ["Plane-wave PAW calculations in VASP 6.6.1 (our patched build) of ordered supercells with the undoped lattice, on r²SCAN's structures (with rVV10 in a layered host), with no spin–orbit coupling. Our own script unfolds their bands onto the host's. None of these functionals has the carriers' dynamical screening, which narrows a real doped crystal's gap, and only the hybrid has part of their exchange. The gap's narrowing by carriers missed our check: for Si in β-Ga₂O₃ and Zn in GaAs, HSE06 gave only about 12% of that inferred from measurements, and the meta-GGAs about 5%. For 11 isovalent dopants in tetrahedral hosts and In₂O₃, HSE06's change of gap, with the lattice free, always had the measured sign, and a median error of 0.02 eV, or 18% (15 to 34% in the meta-GGAs). It missed our check on the differences between one host's dopants. The array's shape matters. For 147 dopants in two shapes of cell, scaled to one concentration, r²SCAN's change of gap differed by a median of 0.012 eV (28% of it), and for one in ten by over 0.04 eV, or more than its own size. The edges are the host's own, at Γ and at Γ, and each is the mean of any states that the dopant splits, at one k-point of the cell. Its own states, a split-off one or another valley may lie further into the gap."], "members": [{"member": "1.39% of the Zn sites (5.9×10²⁰ cm⁻³)", "note": "It lowers its site's symmetry to the point group m. In r²SCAN, TASK and LAK it has a moment.", "r²SCAN": 0.027, "TASK": 0.005, "LAK": 0.04}, {"member": "2.08% of the Zn sites (8.8×10²⁰ cm⁻³)", "note": "It lowers its site's symmetry to the point group m. Another site or form lies close, and the other methods might prefer it. The run for its stress leaves a force of 0.16 eV/Å, so its structure is uncertain. That run and the bands' may have filled the dopant's orbitals otherwise than the relaxation, so its strain and levels are uncertain too. In r²SCAN, TASK and LAK it has a moment.", "r²SCAN": 0.043, "TASK": 0.011, "LAK": 0.06}, {"member": "2.78% of the Zn sites (1.2×10²¹ cm⁻³)", "note": "It lowers its site's symmetry to the point group m. Another site or form lies close, and the other methods might prefer it. In HSE06, r²SCAN, TASK and LAK it has a moment.", "HSE06": -0.007, "r²SCAN": 0.046, "TASK": 0.0, "LAK": 0.066}, {"member": "6.25% of the Zn sites (2.6×10²¹ cm⁻³)", "note": "It lowers its site's symmetry to the point group m. Another site or form lies close, and the other methods might prefer it. In HSE06, r²SCAN, TASK and LAK it has a moment. In HSE06, r²SCAN, TASK and LAK its effect on the Fermi level is uncertain. In r²SCAN, TASK and LAK it mixes so much with the band that its mass is rough.", "HSE06": -0.192, "r²SCAN": 0.009, "TASK": -0.083, "LAK": 0.039}], "agreement": {"margin": 0.01, "all methods": {"on_each_member's_sign": {"agree": 1, "disagree": 1, "too_close_to_tell": 2}, "on_each_pair's_order": {"agree": 2, "disagree": 0, "too_close_to_tell": 4}}, "TASK against r²SCAN": {"on_each_member's_sign": {"agree": 1, "disagree": 0, "too_close_to_tell": 3}, "on_each_pair's_order": {"agree": 3, "disagree": 0, "too_close_to_tell": 3}, "mean_difference": -0.048, "mean_absolute_difference_as_percent_of_the_mean_size": 153.6, "mean_absolute_difference_in_changes_between_members_as_percent_of_their_mean_size": 176.4}, "LAK against r²SCAN": {"on_each_member's_sign": {"agree": 3, "disagree": 0, "too_close_to_tell": 1}, "on_each_pair's_order": {"agree": 4, "disagree": 0, "too_close_to_tell": 2}, "mean_difference": 0.02, "mean_absolute_difference_as_percent_of_the_mean_size": 64.0, "mean_absolute_difference_in_changes_between_members_as_percent_of_their_mean_size": 42.5}, "HSE06 against r²SCAN": {"on_each_member's_sign": {"agree": 0, "disagree": 0, "too_close_to_tell": 2}, "on_each_pair's_order": {"agree": 1, "disagree": 0}, "mean_difference": -0.127, "mean_absolute_difference_as_percent_of_the_mean_size": 461.8, "mean_absolute_difference_in_changes_between_members_as_percent_of_their_mean_size": 400.0}}}, {"quantity": "the change in the gap once the lattice is free, in eV", "methods_and_checks": ["Plane-wave PAW calculations in VASP 6.6.1 (our patched build) of ordered supercells with the undoped lattice, on r²SCAN's structures (with rVV10 in a layered host), with no spin–orbit coupling. Our own script unfolds their bands onto the host's. None of these functionals has the carriers' dynamical screening, which narrows a real doped crystal's gap, and only the hybrid has part of their exchange. The gap's narrowing by carriers missed our check: for Si in β-Ga₂O₃ and Zn in GaAs, HSE06 gave only about 12% of that inferred from measurements, and the meta-GGAs about 5%. For 11 isovalent dopants in tetrahedral hosts and In₂O₃, HSE06's change of gap, with the lattice free, always had the measured sign, and a median error of 0.02 eV, or 18% (15 to 34% in the meta-GGAs). It missed our check on the differences between one host's dopants. The array's shape matters. For 147 dopants in two shapes of cell, scaled to one concentration, r²SCAN's change of gap differed by a median of 0.012 eV (28% of it), and for one in ten by over 0.04 eV, or more than its own size. The edges are the host's own, at Γ and at Γ, and each is the mean of any states that the dopant splits, at one k-point of the cell. Its own states, a split-off one or another valley may lie further into the gap. To that is added the undoped host's change of gap, in r²SCAN, under the strain that would free the doped cell."], "members": [{"member": "1.39% of the Zn sites (5.9×10²⁰ cm⁻³)", "note": "It lowers its site's symmetry to the point group m. In r²SCAN, TASK and LAK it has a moment.", "r²SCAN": 0.014, "TASK": -0.008, "LAK": 0.027}, {"member": "2.08% of the Zn sites (8.8×10²⁰ cm⁻³)", "note": "It lowers its site's symmetry to the point group m. Another site or form lies close, and the other methods might prefer it. The run for its stress leaves a force of 0.16 eV/Å, so its structure is uncertain. That run and the bands' may have filled the dopant's orbitals otherwise than the relaxation, so its strain and levels are uncertain too. In r²SCAN, TASK and LAK it has a moment.", "r²SCAN": 0.023, "TASK": -0.008, "LAK": 0.04}, {"member": "2.78% of the Zn sites (1.2×10²¹ cm⁻³)", "note": "It lowers its site's symmetry to the point group m. Another site or form lies close, and the other methods might prefer it. In HSE06, r²SCAN, TASK and LAK it has a moment.", "HSE06": -0.032, "r²SCAN": 0.02, "TASK": -0.026, "LAK": 0.04}], "agreement": {"margin": 0.01, "all methods": {"on_each_member's_sign": {"agree": 0, "disagree": 1, "too_close_to_tell": 2}, "on_each_pair's_order": {"agree": 0, "disagree": 1, "too_close_to_tell": 2}}, "TASK against r²SCAN": {"on_each_member's_sign": {"agree": 0, "disagree": 1, "too_close_to_tell": 2}, "on_each_pair's_order": {"agree": 0, "disagree": 0, "too_close_to_tell": 3}, "mean_difference": -0.033, "mean_absolute_difference_as_percent_of_the_mean_size": 173.7, "mean_absolute_difference_in_changes_between_members_as_percent_of_their_mean_size": null}, "LAK against r²SCAN": {"on_each_member's_sign": {"agree": 3, "disagree": 0}, "on_each_pair's_order": {"agree": 0, "disagree": 0, "too_close_to_tell": 3}, "mean_difference": 0.0167, "mean_absolute_difference_as_percent_of_the_mean_size": 87.7, "mean_absolute_difference_in_changes_between_members_as_percent_of_their_mean_size": null}}}, {"quantity": "the Fermi level's depth into the conduction band, in eV", "methods_and_checks": ["Plane-wave PAW calculations in VASP 6.6.1 (our patched build) of ordered supercells with the undoped lattice, on r²SCAN's structures (with rVV10 in a layered host), with no spin–orbit coupling. Our own script unfolds their bands onto the host's. The rise of the absorption edge, or of the Fermi level over the valence edge, missed our check: for 10 donors in oxides and GaN, HSE06's was always above the measured one, by a median of 0.24 eV, or 82%, and the meta-GGAs' by 0.23 to 0.29 eV. It had the right order in 39 of the 41 pairs of one lab's samples that differ by over 0.05 eV. Between two shapes of cell, for 120 donors and acceptors in r²SCAN, the dopant's effect on the Fermi level differed by a median of 0.006 eV (2% of its depth), and for one in ten by over 0.04 eV (9%). Its effect on the mass differed by under 4% of the mass for nine in ten."], "members": [{"member": "1.39% of the Zn sites (5.9×10²⁰ cm⁻³)", "note": "It lowers its site's symmetry to the point group m. In r²SCAN, TASK and LAK it has a moment.", "TASK": 0.776, "LAK": 0.817}, {"member": "2.08% of the Zn sites (8.8×10²⁰ cm⁻³)", "note": "It lowers its site's symmetry to the point group m. Another site or form lies close, and the other methods might prefer it. The run for its stress leaves a force of 0.16 eV/Å, so its structure is uncertain. That run and the bands' may have filled the dopant's orbitals otherwise than the relaxation, so its strain and levels are uncertain too. In r²SCAN, TASK and LAK it has a moment.", "LAK": 0.995}, {"member": "2.78% of the Zn sites (1.2×10²¹ cm⁻³)", "note": "It lowers its site's symmetry to the point group m. Another site or form lies close, and the other methods might prefer it. In HSE06, r²SCAN, TASK and LAK it has a moment.", "HSE06": 1.148}, {"member": "6.25% of the Zn sites (2.6×10²¹ cm⁻³)", "note": "It lowers its site's symmetry to the point group m. Another site or form lies close, and the other methods might prefer it. In HSE06, r²SCAN, TASK and LAK it has a moment. In HSE06, r²SCAN, TASK and LAK its effect on the Fermi level is uncertain. In r²SCAN, TASK and LAK it mixes so much with the band that its mass is rough.", "HSE06": 1.751, "r²SCAN": 1.655, "TASK": 1.61, "LAK": 1.619}], "agreement": {"margin": 0.03, "all methods": {"on_each_member's_sign": {"agree": 2, "disagree": 0}, "on_each_pair's_order": {"agree": 1, "disagree": 0}}, "TASK against LAK": {"on_each_member's_sign": {"agree": 2, "disagree": 0}, "on_each_pair's_order": {"agree": 1, "disagree": 0}, "mean_difference": -0.025, "mean_absolute_difference_as_percent_of_the_mean_size": 2.1, "mean_absolute_difference_in_changes_between_members_as_percent_of_their_mean_size": 4.0}}}, {"quantity": "the electrons' optical mass, in free electron masses", "methods_and_checks": ["Plane-wave PAW calculations in VASP 6.6.1 (our patched build) of ordered supercells with the undoped lattice, on r²SCAN's structures (with rVV10 in a layered host), with no spin–orbit coupling. Our own script unfolds their bands onto the host's. The masses missed our check against measured plasma energies: for 10 pairs of host and dopant, HSE06's median error was 32%, and the meta-GGAs' 19 to 34%. In HSE06, Mo in In₂O₃ got no mass, and counts as a miss. P in Ge was within 1%, Sn in In₂O₃ about 10% too light, C in GaAs 45% too heavy, and Nb in SrTiO₃ 65% too light. Two labs' masses for Al in ZnO themselves differ by a factor of 1.8. Between two shapes of cell, for 120 donors and acceptors in r²SCAN, the dopant's effect on the Fermi level differed by a median of 0.006 eV (2% of its depth), and for one in ten by over 0.04 eV (9%). Its effect on the mass differed by under 4% of the mass for nine in ten."], "members": [{"member": "1.39% of the Zn sites (5.9×10²⁰ cm⁻³)", "note": "It lowers its site's symmetry to the point group m. In r²SCAN, TASK and LAK it has a moment.", "TASK": 0.418, "LAK": 0.413}, {"member": "2.08% of the Zn sites (8.8×10²⁰ cm⁻³)", "note": "It lowers its site's symmetry to the point group m. Another site or form lies close, and the other methods might prefer it. The run for its stress leaves a force of 0.16 eV/Å, so its structure is uncertain. That run and the bands' may have filled the dopant's orbitals otherwise than the relaxation, so its strain and levels are uncertain too. In r²SCAN, TASK and LAK it has a moment.", "LAK": 0.458}, {"member": "2.78% of the Zn sites (1.2×10²¹ cm⁻³)", "note": "It lowers its site's symmetry to the point group m. Another site or form lies close, and the other methods might prefer it. In HSE06, r²SCAN, TASK and LAK it has a moment.", "HSE06": 0.442}, {"member": "6.25% of the Zn sites (2.6×10²¹ cm⁻³)", "note": "It lowers its site's symmetry to the point group m. Another site or form lies close, and the other methods might prefer it. In HSE06, r²SCAN, TASK and LAK it has a moment. In HSE06, r²SCAN, TASK and LAK its effect on the Fermi level is uncertain. In r²SCAN, TASK and LAK it mixes so much with the band that its mass is rough.", "HSE06": 0.54, "r²SCAN": 0.673, "TASK": 0.668, "LAK": 0.633}], "agreement": {"margin": 0.04, "all methods": {"on_each_member's_sign": {"agree": 2, "disagree": 0}, "on_each_pair's_order": {"agree": 1, "disagree": 0}}, "TASK against LAK": {"on_each_member's_sign": {"agree": 2, "disagree": 0}, "on_each_pair's_order": {"agree": 1, "disagree": 0}, "mean_difference": 0.02, "mean_absolute_difference_as_percent_of_the_mean_size": 3.8, "mean_absolute_difference_in_changes_between_members_as_percent_of_their_mean_size": 13.6}}}, {"quantity": "the electrons' optical mass over that of the undoped host's rigid bands with as many, less one, in %", "methods_and_checks": ["Plane-wave PAW calculations in VASP 6.6.1 (our patched build) of ordered supercells with the undoped lattice, on r²SCAN's structures (with rVV10 in a layered host), with no spin–orbit coupling. Our own script unfolds their bands onto the host's. Between two shapes of cell, for 120 donors and acceptors in r²SCAN, the dopant's effect on the Fermi level differed by a median of 0.006 eV (2% of its depth), and for one in ten by over 0.04 eV (9%). Its effect on the mass differed by under 4% of the mass for nine in ten."], "members": [{"member": "1.39% of the Zn sites (5.9×10²⁰ cm⁻³)", "note": "It lowers its site's symmetry to the point group m. In r²SCAN, TASK and LAK it has a moment.", "TASK": 5.0, "LAK": 4.0}, {"member": "2.08% of the Zn sites (8.8×10²⁰ cm⁻³)", "note": "It lowers its site's symmetry to the point group m. Another site or form lies close, and the other methods might prefer it. The run for its stress leaves a force of 0.16 eV/Å, so its structure is uncertain. That run and the bands' may have filled the dopant's orbitals otherwise than the relaxation, so its strain and levels are uncertain too. In r²SCAN, TASK and LAK it has a moment.", "LAK": 5.0}, {"member": "2.78% of the Zn sites (1.2×10²¹ cm⁻³)", "note": "It lowers its site's symmetry to the point group m. Another site or form lies close, and the other methods might prefer it. In HSE06, r²SCAN, TASK and LAK it has a moment.", "HSE06": -1.0}, {"member": "6.25% of the Zn sites (2.6×10²¹ cm⁻³)", "note": "It lowers its site's symmetry to the point group m. Another site or form lies close, and the other methods might prefer it. In HSE06, r²SCAN, TASK and LAK it has a moment. In HSE06, r²SCAN, TASK and LAK its effect on the Fermi level is uncertain. In r²SCAN, TASK and LAK it mixes so much with the band that its mass is rough.", "HSE06": -2.0, "r²SCAN": 15.0, "TASK": 19.0, "LAK": 9.0}], "agreement": {"margin": 8.0, "all methods": {"on_each_member's_sign": {"agree": 0, "disagree": 0, "too_close_to_tell": 2}, "on_each_pair's_order": {"agree": 0, "disagree": 0, "too_close_to_tell": 1}}, "TASK against LAK": {"on_each_member's_sign": {"agree": 1, "disagree": 0, "too_close_to_tell": 1}, "on_each_pair's_order": {"agree": 0, "disagree": 0, "too_close_to_tell": 1}, "mean_difference": 5.5, "mean_absolute_difference_as_percent_of_the_mean_size": null, "mean_absolute_difference_in_changes_between_members_as_percent_of_their_mean_size": null}}}, {"quantity": "the rise of the vertical absorption edge with electrons, at the undoped lattice, in eV", "methods_and_checks": ["Plane-wave PAW calculations in VASP 6.6.1 (our patched build) of ordered supercells with the undoped lattice, on r²SCAN's structures (with rVV10 in a layered host), with no spin–orbit coupling. Our own script unfolds their bands onto the host's. None of these functionals has the carriers' dynamical screening, which narrows a real doped crystal's gap, and only the hybrid has part of their exchange. The rise of the absorption edge, or of the Fermi level over the valence edge, missed our check: for 10 donors in oxides and GaN, HSE06's was always above the measured one, by a median of 0.24 eV, or 82%, and the meta-GGAs' by 0.23 to 0.29 eV. It had the right order in 39 of the 41 pairs of one lab's samples that differ by over 0.05 eV."], "members": [{"member": "1.39% of the Zn sites (5.9×10²⁰ cm⁻³)", "note": "It lowers its site's symmetry to the point group m. In r²SCAN, TASK and LAK it has a moment.", "TASK": 0.869, "LAK": 0.942}, {"member": "2.08% of the Zn sites (8.8×10²⁰ cm⁻³)", "note": "It lowers its site's symmetry to the point group m. Another site or form lies close, and the other methods might prefer it. The run for its stress leaves a force of 0.16 eV/Å, so its structure is uncertain. That run and the bands' may have filled the dopant's orbitals otherwise than the relaxation, so its strain and levels are uncertain too. In r²SCAN, TASK and LAK it has a moment.", "LAK": 1.166}, {"member": "2.78% of the Zn sites (1.2×10²¹ cm⁻³)", "note": "It lowers its site's symmetry to the point group m. Another site or form lies close, and the other methods might prefer it. In HSE06, r²SCAN, TASK and LAK it has a moment.", "HSE06": 1.267}, {"member": "6.25% of the Zn sites (2.6×10²¹ cm⁻³)", "note": "It lowers its site's symmetry to the point group m. Another site or form lies close, and the other methods might prefer it. In HSE06, r²SCAN, TASK and LAK it has a moment. In HSE06, r²SCAN, TASK and LAK its effect on the Fermi level is uncertain. In r²SCAN, TASK and LAK it mixes so much with the band that its mass is rough.", "HSE06": 1.777, "r²SCAN": 1.884, "TASK": 1.747, "LAK": 1.874}], "agreement": {"margin": 0.03, "all methods": {"on_each_member's_sign": {"agree": 2, "disagree": 0}, "on_each_pair's_order": {"agree": 1, "disagree": 0}}, "TASK against LAK": {"on_each_member's_sign": {"agree": 2, "disagree": 0}, "on_each_pair's_order": {"agree": 1, "disagree": 0}, "mean_difference": -0.1, "mean_absolute_difference_as_percent_of_the_mean_size": 7.1, "mean_absolute_difference_in_changes_between_members_as_percent_of_their_mean_size": 5.8}}}, {"quantity": "the lattice's mean linear strain over the dopants' density, in Å³", "methods_and_checks": ["r²SCAN in VASP 6.6.1 (our patched build): the stress of an ordered supercell, relaxed at the undoped lattice, over the host's stiffness. Against measured lattices, for 17 dopants in Si, Ge, diamond, GaAs, GaSb and two oxides, the median error in the strain over the dopants' density was 0.25 Å³, or 9%, with every sign right, which passed our check. In those oxides, Nb's in SrTiO₃ was 1% too large, and Sn's in In₂O₃ 37% too small. It has no layered host."], "members": [{"member": "1.39% of the Zn sites (5.9×10²⁰ cm⁻³)", "note": "It lowers its site's symmetry to the point group m. In r²SCAN, TASK and LAK it has a moment.", "r²SCAN": 5.46}, {"member": "2.08% of the Zn sites (8.8×10²⁰ cm⁻³)", "note": "It lowers its site's symmetry to the point group m. Another site or form lies close, and the other methods might prefer it. The run for its stress leaves a force of 0.16 eV/Å, so its structure is uncertain. That run and the bands' may have filled the dopant's orbitals otherwise than the relaxation, so its strain and levels are uncertain too. In r²SCAN, TASK and LAK it has a moment.", "r²SCAN": 5.42}, {"member": "2.78% of the Zn sites (1.2×10²¹ cm⁻³)", "note": "It lowers its site's symmetry to the point group m. Another site or form lies close, and the other methods might prefer it. In HSE06, r²SCAN, TASK and LAK it has a moment.", "r²SCAN": 5.54}]}]}